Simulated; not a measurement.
{"series": "Capture at the levels of Sr_Hf–Ti_Hf in Hf₀.₅Zr₀.₅O₂ in hafnia's polar orthorhombic form, with Hf and Zr in alternate (001) planes", "what_changes": "the charge", "about": "These values are gathered from the members' own records, and the series may have further members that aren't given here. A pair of members is compared in the methods that have both. The methods disagree on it if two put it in opposite orders, each by more than any stated margin, and it's otherwise too close to tell if one is within that margin. Signs are counted likewise. A percentage is null where the mean size is within the margin. Agreement between methods doesn't show that they're right.", "quantities": [{"quantity": "the level above the valence band, in eV", "methods_and_checks": ["DFT, in supercells of 120 to 224 sites, with the screened hybrid HSE06, r²SCAN with 1/ε∞ of exact exchange (DD-r²SCAN), the middle-range hybrid HISS and plain r²SCAN. Each has its own band edges and its own curves, along the line between the two charges' minima. A small v is a vacancy. HSE06's levels passed their lab check, missing 55 measured ones, mostly in Si, Ge and GaN, by 0.13 eV on average (10% of the gap), while HISS's and r²SCAN's failed it. HSE06's differences within a host missed by 0.14 eV, nearly their own mean size, its only three in oxides were about 0.4 eV too shallow, and no gate oxide or silicon nitride was checked."], "members": [{"member": "(+1/0)", "note": "Its own record has further notes.", "HSE06": 0.69, "DD-r²SCAN": 1.04, "HISS": 1.07, "r²SCAN": 0.09}, {"member": "(-1/-2)", "note": "-1 is never the stable charge.", "HSE06": 1.07, "DD-r²SCAN": 1.44, "HISS": 1.54, "r²SCAN": 0.41}, {"member": "(-2/-3)", "note": "Its own record has further notes.", "HSE06": 4.21, "DD-r²SCAN": 4.49, "HISS": 4.43, "r²SCAN": 3.75}], "agreement": {"margin": 0.03, "all methods": {"on_each_member's_sign": {"disagree": 0}, "on_each_pair's_order": {"disagree": 0}}, "DD-r²SCAN against HSE06": {"on_each_member's_sign": {"disagree": 0}, "on_each_pair's_order": {"disagree": 0}, "mean_difference": 0.333, "mean_absolute_difference_as_percent_of_the_mean_size": 16.8, "mean_absolute_difference_in_changes_between_members_as_percent_of_their_mean_size": 2.6}, "HISS against HSE06": {"on_each_member's_sign": {"disagree": 0}, "on_each_pair's_order": {"disagree": 0}, "mean_difference": 0.357, "mean_absolute_difference_as_percent_of_the_mean_size": 17.9, "mean_absolute_difference_in_changes_between_members_as_percent_of_their_mean_size": 7.1}, "r²SCAN against HSE06": {"on_each_member's_sign": {"disagree": 0}, "on_each_pair's_order": {"disagree": 0}, "mean_difference": -0.573, "mean_absolute_difference_as_percent_of_the_mean_size": 28.8, "mean_absolute_difference_in_changes_between_members_as_percent_of_their_mean_size": 5.7}}}, {"quantity": "the mean of the two charges' relaxation energies, in eV", "methods_and_checks": ["DFT, in supercells of 120 to 224 sites, with the screened hybrid HSE06, r²SCAN with 1/ε∞ of exact exchange (DD-r²SCAN), the middle-range hybrid HISS and plain r²SCAN. Each has its own band edges and its own curves, along the line between the two charges' minima. A small v is a vacancy. These missed their lab check: 20 in HSE06, mostly in GaN, were too large by 0.17 eV on average (53% of their mean), as an offset and not a factor, though changes within a host were good to 28%."], "members": [{"member": "(+1/0)", "note": "Its own record has further notes. HSE06's, DD-r²SCAN's, HISS's and r²SCAN's rest on an extended curve.", "HSE06": 1.36, "DD-r²SCAN": 1.42, "HISS": 1.57}, {"member": "(-1/-2)", "note": "-1 is never the stable charge. HSE06's, DD-r²SCAN's and r²SCAN's rest on an extended curve.", "HSE06": 1.47, "DD-r²SCAN": 1.54, "HISS": 1.64}, {"member": "(-2/-3)", "note": "Its own record has further notes.", "HSE06": 1.11, "DD-r²SCAN": 1.14, "HISS": 1.25, "r²SCAN": 0.9}]}, {"quantity": "the classical barrier to capturing an electron, in eV, where the level is in the gap and the curves give one under 2.5", "methods_and_checks": ["DFT, in supercells of 120 to 224 sites, with the screened hybrid HSE06, r²SCAN with 1/ε∞ of exact exchange (DD-r²SCAN), the middle-range hybrid HISS and plain r²SCAN. Each has its own band edges and its own curves, along the line between the two charges' minima. A small v is a vacancy. These missed their lab check: half of 16 in HSE06 were 0.12 to 2.3 eV where the measured activation energy is under 0.09, so a high one doesn't show that the real capture is slow."], "members": [{"member": "(+1/0)", "note": "Its own record has further notes. HSE06's and r²SCAN's rest on an extended curve."}, {"member": "(-1/-2)", "note": "-1 is never the stable charge. r²SCAN's rests on an extended curve."}, {"member": "(-2/-3)", "note": "Its own record has further notes.", "HSE06": 0.02, "r²SCAN": 0.01}]}, {"quantity": "the classical barrier to capturing a hole, in eV, where the level is in the gap and the curves give one under 2.5", "methods_and_checks": ["DFT, in supercells of 120 to 224 sites, with the screened hybrid HSE06, r²SCAN with 1/ε∞ of exact exchange (DD-r²SCAN), the middle-range hybrid HISS and plain r²SCAN. Each has its own band edges and its own curves, along the line between the two charges' minima. A small v is a vacancy. These missed their lab check: half of 16 in HSE06 were 0.12 to 2.3 eV where the measured activation energy is under 0.09, so a high one doesn't show that the real capture is slow."], "members": [{"member": "(+1/0)", "note": "Its own record has further notes. HSE06's, DD-r²SCAN's, HISS's and r²SCAN's rest on an extended curve.", "HSE06": 0.06, "DD-r²SCAN": 0.01, "HISS": 0.02}, {"member": "(-1/-2)", "note": "-1 is never the stable charge. HSE06's, DD-r²SCAN's, HISS's and r²SCAN's rest on an extended curve.", "HSE06": 0.01, "DD-r²SCAN": 0.0, "HISS": 0.0, "r²SCAN": 0.09}, {"member": "(-2/-3)", "note": "Its own record has further notes. HSE06's is over 2.5."}]}]}